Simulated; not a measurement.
{"formula": "RbLuS2", "space_group": "R-3m", "property": "orbital make-up of the electronic states", "method": {"name": "r²SCAN+rVV10, with Löwdin's projections of the states", "program": "our DFT code", "known_error": "In our tests on 61 crystals, our DFT code and VASP agreed within 0.05 eV on a centre and 1 point on a share nine times in ten, but another choice of orbitals often changes a share by 10 to 60% of itself, and typically moves a centre by 0.1 eV, or by 0.3 for an early metal's d and 0.7 for a metal's p."}, "notes": ["Our DFT code projects the states on free atoms' orbitals, made orthogonal by Löwdin's method, and our own script averages over energy, so counts and shares are approximate.", "A shell's centre is the mean energy of the middle 80% of its filled states, over all its element's atoms, and its marks are the means around their 10% and 90% points. Its count includes its share of the bonds, so a formally empty shell has one too.", "Energies are from the valence-band top, and states are counted down to −12 eV, or −17 for Rb 4p, Lu 5d and S 3p. A shell may have gaps between its marks, so its centre is a mean and needn't be a level. Weight in a distant band can pull a mark far out, and the centre too.", "The shares of the highest filled and the lowest empty state are means over any states that are degenerate with them. Those within 0.3 eV can differ, since a flatter band nearby can outweigh that state.", "The rest of the states lies in shells that aren't named, such as most elements' outer s, or in no orbital, as between the atoms. Most metals' empty p shells aren't projected on, so their neighbours' counts and shares take in part of that weight.", "The d shell of Lu is wide enough to take in part of the neighbours' states, so its weight in the filled states can be too high.", "r²SCAN puts Lu's filled 4f levels too high, so their centre is too shallow.", "These states are calculated without spin–orbit coupling, which would split Lu 4f and Rb 4p.", "The remaining notes are on the crystal's structure and ground state.", "The gap in r²SCAN+rVV10 is typically 20 to 30% too narrow, by our tests."], "structure": {"cell": {"a": 3.951, "c": 22.792}, "sites": [["Rb", "3a", 0, 0, 0], ["Lu", "3b", 0, 0, 0.5], ["S", "6c", 0, 0, 0.2302]], "relaxed_in": "r²SCAN+rVV10", "starting_structure": "a measured one from the Crystallography Open Database"}, "values": {"filled_shells": {"Rb 4p": {"electrons_per_atom": 6.0, "centre_eV": -10.38, "lower_mark_eV": -11.1, "upper_mark_eV": -10.1}, "Lu 5d": {"electrons_per_atom": 1.8, "centre_eV": null, "lower_mark_eV": null, "upper_mark_eV": -1.3}, "Lu 4f": {"electrons_per_atom": 14.0, "centre_eV": -3.58, "lower_mark_eV": -3.6, "upper_mark_eV": -3.5}, "S 3p": {"electrons_per_atom": 4.9, "centre_eV": -1.67, "lower_mark_eV": -3.0, "upper_mark_eV": -0.6}}, "shares_within_0.3_eV_of_the_valence_band_top_percent": {"S 3p": 93, "Lu 4f": 2, "Lu 5d": 2, "the rest": 2}, "shares_within_0.3_eV_of_the_conduction_band_bottom_percent": {"Lu 5d": 67, "S 3p": 7, "the rest": 26}, "shares_of_the_highest_filled_state_percent": {"S 3p": 96, "Lu 4f": 2, "the rest": 1}, "shares_of_the_lowest_empty_state_percent": {"Lu 5d": 68, "S 3p": 6, "the rest": 27}}, "ground_state": {"method": "r²SCAN+rVV10", "program": "our DFT code", "energy_above_hull_meV_per_atom": 0, "magnetic_order": "none"}, "notes_on_the_results": {"notes": ["Part of Lu 5d lies far down, among the s bands, which pull its lower mark down to −11.6 eV, and can pull its centre too, which comes out at −3.45 eV, so neither is given as a value.", "The highest energy at which Rb 4p holds most of the states is −9.84 eV, and the next band begins 6.15 eV above that."]}, "run_times": {"this_property": ["Our DFT code, r²SCAN+rVV10 single point with density of states (4 atoms, 8×8×8 k-mesh, 16×16×16 k-mesh for the density of states): 10 s on 16 vCPUs (AMD EPYC)."]}}